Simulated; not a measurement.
{"formula": "Nd2Co(SO4)2(TeO3)2", "space_group": "P-1", "property": "electric field gradients and quadrupole couplings", "method": {"name": "r²SCAN+U (U = 2.3 eV on Co)", "program": "our DFT code", "known_error": "In our tests on 74 crystals, none a known magnet or with a U, 83 quadrupole couplings lay typically 10% from the measured ones, but small ones can be far off, and in four salts with nearly degenerate d orbitals Fe's Mössbauer splittings were mostly 1.6 to 3 times too large."}, "notes": ["The gradients are for atoms at rest. Vzz is the tensor's principal value of largest size. A coupling is the size of eQVzz/h, for the isotope's tabulated quadrupole moment Q (Stone, IAEA, INDC(NDS)-0833, 2021). A site's number counts its element's sites in the structure's order.", "Spin–orbit coupling is left out, which can move the gradients at and beside Te. In our tests it moved some heavy elements' by next to nothing, and Bi's in Bi₂Se₃ by over half.", "The gradients are those of the magnetic state, whose order, uneven filling of the orbitals or slight distortion can give a site a gradient or an asymmetry that the structure's symmetry forbids. Where it makes a site's atoms differ, the largest is given. An NQR line leaves out the hyperfine field of that order, which would split it.", "Any hyperfine field from the 4f moments of Nd is left out.", "The remaining notes are on the crystal's structure and ground state.", "Nd is calculated as trivalent, with its 4f electrons held in the core, so their moment and levels are left out. Its PAW file is pslibrary's, regenerated with an added f projector that was set by agreement with VASP.", "VASP's runs for spin–orbit coupling didn't start from the ground state's filling of the orbitals, and with a U they may have ended in others.", "In our tests on oxides, the gap in r²SCAN with a U missed measured ones by 0.5 eV on average, and was about as often too wide as too narrow.", "The ground state's values with spin–orbit coupling are our DFT code's without it, plus the changes that VASP finds in r²SCAN+U, since our DFT code can't add it with our PAW files that hold 4f electrons in the core.", "r²SCAN+U can choose the wrong magnetic order, or give one to a crystal that really has none."], "caution": "Some of these results are doubtful; see the notes after them.", "structure": {"cell": {"a": 5.381, "b": 7.978, "c": 8.253, "alpha": 64.88, "beta": 72.52, "gamma": 86.88}, "sites": [["Nd", "2i", 0.092, 0.2499, 0.518], ["Co", "1a", 0, 0, 0], ["Te", "2i", 0.4777, 0.7347, 0.1542], ["S", "2i", 0.2162, 0.7519, 0.7537], ["O", "2i", 0.0662, 0.5959, 0.7656], ["O", "2i", 0.1183, 0.7806, 0.9257], ["O", "2i", 0.179, 0.919, 0.5883], ["O", "2i", 0.2519, 0.9241, 0.1616], ["O", "2i", 0.2554, 0.5694, 0.3897], ["O", "2i", 0.2824, 0.1891, 0.7606], ["O", "2i", 0.4958, 0.7206, 0.7201]], "relaxed_in": "r²SCAN+U (U = 2.3 eV on Co)", "starting_structure": "a calculated one from the Materials Project"}, "values": {"sites": {"Nd": {"Vzz_1e21_V_per_m2": null}, "Co": {"Vzz_1e21_V_per_m2": 10.1, "asymmetry": 0.51, "Vzz_axis": "at 65° to its shortest bond (to O)", "isotope": "59Co", "quadrupole_coupling_size_MHz": 102, "highest_NQR_line_MHz": 21.4}, "Te": {"Vzz_1e21_V_per_m2": -48.6, "asymmetry": 0.14}, "S": {"Vzz_1e21_V_per_m2": 2.17, "asymmetry": 0.56, "isotope": "33S", "quadrupole_coupling_size_MHz": 3.64, "highest_NQR_line_MHz": 1.92}, "O1": {"Vzz_1e21_V_per_m2": 12.8, "asymmetry": 0.09, "isotope": "17O", "quadrupole_coupling_size_MHz": 7.93, "highest_NQR_line_MHz": 2.37}, "O2": {"Vzz_1e21_V_per_m2": 13.7, "asymmetry": 0.13, "isotope": "17O", "quadrupole_coupling_size_MHz": 8.51, "highest_NQR_line_MHz": 2.54}, "O3": {"Vzz_1e21_V_per_m2": 13.1, "asymmetry": 0.16, "isotope": "17O", "quadrupole_coupling_size_MHz": 8.13, "highest_NQR_line_MHz": 2.43}, "O4": {"Vzz_1e21_V_per_m2": 10.4, "asymmetry": 0.12, "isotope": "17O", "quadrupole_coupling_size_MHz": 6.42, "highest_NQR_line_MHz": 1.92}, "O5": {"Vzz_1e21_V_per_m2": 9.93, "asymmetry": 0.02, "isotope": "17O", "quadrupole_coupling_size_MHz": 6.14, "highest_NQR_line_MHz": 1.84}, "O6": {"Vzz_1e21_V_per_m2": 9.89, "asymmetry": 0.47, "isotope": "17O", "quadrupole_coupling_size_MHz": 6.12, "highest_NQR_line_MHz": 1.77}, "O7": {"Vzz_1e21_V_per_m2": 13.5, "asymmetry": 0.09, "isotope": "17O", "quadrupole_coupling_size_MHz": 8.37, "highest_NQR_line_MHz": 2.51}}}, "ground_state": {"method": "r²SCAN+U", "program": "our DFT code", "energy_above_hull_meV_per_atom": 0, "magnetic_order_without_4f_moments": "ferromagnetic", "kind_of_order_is_decided_in_this_method": false}, "notes_on_the_results": {"notes": ["In 10²¹ V/m², Vzz comes out as −4.47 (asymmetry 0.88) at Nd. That isn't given as a value, since the 4f electrons are frozen as a round shell, which leaves out their own gradient.", "By Löwdin's projections, Co's d orbitals hold 7.22 electrons, and dxy + dx²−y² − (dxz + dyz)/2 − dz² is +0.38, with z along the axis of Vzz. These counts move charge from anions to cations, so they compare only between sites with like neighbours, and to about 0.03 electron. A positive imbalance makes Vzz more positive, but uneven p orbitals, which aren't counted, often outweigh it.", "Where the asymmetry is near 1, Vzz's sign and axis say little.", "The remaining notes are on the crystal's structure and ground state.", "The magnetic order is undecided, since the lowest states are too close to rank with confidence.", "The gap depends on the order: in r²SCAN+U and on the same k-points, another state, with opposed spins and no net moment, has a gap that is 0.10 eV wider.", "The electrons with a U may settle in several states, and this is the lowest that a search found in this cell."]}, "run_times": {"this_property": ["Our DFT code, r²SCAN+U single point with electric field gradients (21 atoms, 160 k-points, spin-polarised): 89 s on 16 vCPUs (AMD EPYC).", "Our DFT code, r²SCAN+U single point (21 atoms, 160 k-points, spin-polarised): 2.1 min on 16 vCPUs (AMD EPYC).", "Together these used 57 vCPU-minutes."]}}